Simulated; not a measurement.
{"formula": "SnTe", "space_group": "Pnma", "property": "point defect", "of": {"defect": "Te vacancy"}, "method": {"name": "r²SCAN+rVV10 supercell at one k-point, searched from several starting structures in PBEsol, corrected for its size, and set against HSE06's band edges", "program": "VASP 6.6.1, with our DFT code for the band edges and the permittivity, and pydefect 0.10.1 for the correction", "known_error": "Seven anion vacancies' levels were 0.6 eV from measured ones on average; formation energies were 0.5 eV off for Schottky and Frenkel pairs, nearly all in halides, and a like calculation of neutral oxygen vacancies was 0.8 eV off."}, "notes": ["Charges from +2 to 0 were calculated, in a supercell of 48 atoms whose images lie 9.5 Å apart. There, at one mean-value k-point, away from Γ, VASP relaxed seven defect structures with PBEsol, and then, with r²SCAN+rVV10, the best at each charge that the defect held. A relaxation stops, often at its first step in the second functional, once it is predicted to gain under 4 meV more in the first or 8 meV in the second, and that gain is counted. One that runs out of steps may have up to 50 meV left. The size correction (after Kumagai and Oba) uses a static permittivity of 26 to 54 by axis."], "caution": "Some of these results are doubtful; see the notes after them.", "values": {"host_band_gap_eV": 0.47, "stable_charges": [2, 0], "further_charges_may_be_stable": true, "transition_levels": [{"charges": "+2/0", "above_valence_band_eV": 0.19, "below_conduction_band_eV": 0.28}], "formation_energy_with_fermi_level_at_valence_band_top_eV": {"+2": 1.04, "+1": 1.47, "0": 1.42}, "formation_energy_with_fermi_level_in_mid_gap_eV": 1.42, "growth_for_these_energies": {"favours_the_defect": "most", "chemical_potentials_from_elements_at_0_K_eV": {"Te": -0.54}, "in_equilibrium_with": ["elemental Sn"]}, "opposite_growth": {"chemical_potentials_from_elements_at_0_K_eV": {"Te": -0.18}, "in_equilibrium_with": ["solid Sn₄Te₅ (structure by analogy)"], "adds_to_formation_energy_eV": 0.36}}, "structure": {"cell": {"a": 12.256, "b": 4.429, "c": 4.748}, "sites": [["Sn", "4c", 0.12, 0.25, 0.0922], ["Te", "4c", 0.358, 0.25, 0.0112]], "relaxed_in": "r²SCAN+rVV10", "starting_structure": "a calculated one from the Open Quantum Materials Database"}, "ground_state": {"method": "r²SCAN+rVV10", "program": "our DFT code", "energy_above_hull_meV_per_atom": 13, "magnetic_order": "none"}, "notes_on_the_results": {"notes": ["Aligned by the mean electrostatic potential, HSE06's valence-band top lies 0.11 eV below r²SCAN+rVV10's, and its conduction-band bottom 0.08 eV above r²SCAN+rVV10's, whose gap is 0.27 eV with the supercell's settings. These values leave out spin–orbit coupling, which narrows the ground state's gap by 0.08 eV. Unless it is said below, a deep level stays put while those edges move, so its depth changes by that edge's shift.", "The level (+2/0) takes more than one electron at once (negative U), and there the charge +1 lies 0.24 eV higher.", "At a charge of +2, its 5 nearest Sn (at first 2.94 to 3.55 Å away) move by up to 0.8 Å outwards and 0.1 Å inwards. At a charge of 0, its 5 nearest Sn (at first 2.94 to 3.55 Å away) move by up to 0.4 Å outwards and 0.9 Å inwards.", "No run was made at a negative charge, since the search stops where PBEsol shows no level of the defect's own for more electrons, so such a state isn't ruled out. That near the valence-band top, and at so high a charge, (+2/0) may not lie in the gap at all, given the error of the correction for the cell's size.", "The remaining notes are on the crystal's structure and ground state.", "The crystal lies 13 meV per atom above another structure of this formula, a measured one (COD 4031692) in space group Fm-3m.", "In r²SCAN+rVV10, a gap as narrow as this crystal's is often half the real one, or less."]}, "run_times": {"this_property": ["Our DFT code, r²SCAN single point, 2 runs (8 atoms): 8 s (40 k-points) and 15 s (168 k-points) on 4 vCPUs (AMD EPYC).", "Our DFT code, r²SCAN single point with band energies (8 atoms, 100 k-points, bands at 121 k-points): 8 s on 16 vCPUs (AMD EPYC).", "Our DFT code, r²SCAN single point with band energies, 4 runs (8 atoms): from 10 s (72 k-points, bands at 4 k-points) to 14 s (100 k-points, bands at 10 k-points) on 4 vCPUs, summing to 48 s.", "Our DFT code, HSE06 single point with band energies (8 atoms, 72 k-points, bands at 8 k-points): 3.0 min on 16 vCPUs (AMD EPYC).", "Our DFT code, r²SCAN DFPT Γ-point phonons, permittivity and Born charges with their ground state (8 atoms, 168 k-points, further k-points of its own for the field's response): 1.7 min on 16 vCPUs (AMD EPYC).", "pydefect, finite-size charge corrections, 6 runs: 2 s each on 4 vCPUs (Intel Xeon), summing to 12 s.", "Its runs, timed or not, include those on the perfect crystal, and any on an element, but not those behind its hull of competing phases."]}}